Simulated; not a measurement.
{"formula": "Ti2GeSi", "space_group": "P2_1/m", "property": "dilute substitutional solute", "of": {"solute": "Ga"}, "method": {"name": "r²SCAN supercell, relaxed in a fixed cell and corrected for its strain", "program": "dft", "known_error": "In pure non-magnetic metals, plain r²SCAN missed 22 measured heats of solution by 0.13 eV on average and up to 0.5, 32 changes of volume by 0.6 Å³ and up to 3.8, with transition metals' the worst, and 18 bindings with a vacancy by 0.07 eV and up to 0.2, and all three heats at saturation were 0.3 to 0.7 eV too high; no compound was checked."}, "notes": ["One atom of Ga took the place of one of Ge or Si or Ti in a supercell of 64 atoms that repeats every 10.1 Å, and the atoms were relaxed in the fixed cell. Each of four unlike sites was calculated.", "No site between the atoms was calculated. Each relaxation kept its starting symmetry, so a lower form with less would have been missed. Zero-point motion and the entropy of vibrations are left out.", "An element's sites are numbered in the order in which the structure lists them."], "structure": {"cell": {"a": 5.04, "b": 3.675, "c": 6.623, "beta": 90.23}, "sites": [["Ti", "2e", 0.126, 0.25, 0.1672], ["Ti", "2e", 0.3637, 0.25, 0.6872], ["Ge", "2e", 0.8379, 0.25, 0.5505], ["Si", "2e", 0.6421, 0.25, 0.043]], "relaxed_in": "r²SCAN", "starting_structure": "an ordered model of a disordered alloy, made by putting other elements into a structure from the Materials Project or the Crystallography Open Database and relaxing it with the learned potential PET-OMat"}, "values": {"replaces": "Ge", "heat_of_solution_from_its_element_eV": 0.08, "chemical_potential_of_the_replaced_atom_for_that_heat_from_its_element_eV": 0.0, "heat_of_solution_at_saturation_eV": 0.16, "change_of_volume_Å3_per_solute_atom": 0.4}, "ground_state": {"method": "r²SCAN", "program": "dft", "energy_above_hull_meV_per_atom": 15, "magnetic_order": "none"}, "notes_on_the_results": {"notes": ["Its heat of solution on Ge is 0.08 eV, counted from α-Ga (space group Cmce). That is for the growth of the host that favours the solute most, with a chemical potential, counted from the element at 0 K, of 0.00 eV for Ge, in equilibrium with solid Ti₅Ge₄ from the Materials Project and solid TiSi from the Materials Project. It would be 0.26 eV on Si, 2.21 eV on Ti1 and 2.42 eV on Ti2, in the growth that favours each. At saturation the heat on Ge is 0.16 eV, with chemical potentials, counted from the elements at 0 K, of −0.09 eV for Ga and 0.00 eV for Ge, in equilibrium with solid Ti₅Ge₄ from the Materials Project, solid TiSi from the Materials Project and solid TiGa₃ from the Materials Project. The higher that is, the less dissolves.", "Relaxing moves the nearest atoms: 2 Ge by 0.04 Å inwards on average; 7 Ti by 0.02 Å outwards on average. By the cell's stress and the host's bulk modulus, each atom of Ga would swell the crystal by 0.4 Å³, or 3% of a mean atom's volume. No moment was put on the solute."]}, "run_times": {"this_property": ["Choice of a supercell: 3 s on 16 vCPUs (AMD EPYC).", "r²SCAN single point, 11 runs: from 10 s (8 atoms, 1,152 k-points) to 3.3 min (64 atoms, 144 k-points) on 16 vCPUs (AMD EPYC), summing to 18 min.", "r²SCAN relaxation in a fixed cell, 8 runs (64 atoms, 18 k-points): from 41 s (4 steps) to 97 s (6 steps) on 16 vCPUs (AMD EPYC), summing to 8.0 min.", "Together these used 6.9 vCPU-hours.", "Its runs, timed or not, include those on the perfect crystal, but not any shared ones behind its elements' energies and its competing phases."]}}